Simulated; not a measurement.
{"formula": "LaCo3Zn2", "space_group": "P6/mmm", "property": "magnetic ground state among collinear orders", "method": {"name": "r²SCAN", "program": "dft", "known_error": "On metals of V to Ni other than oxides and halides in our tests, it told rightly whether a magnet has a net moment or is an antiferromagnet in 82 of 96, made strong magnets' net moments 14% too large on average, and gave moments to 13 of 22 that have no magnetic order. Its competing phases and elements may have used any of our builds. Put on one zero, their energies agreed within 0.13 meV per atom in nine of ten, but about one magnetic run in fifty ended in another state."}, "notes": ["The moments are spins alone, and a site's is that within a sphere whose radius is about 0.4 of its atom's shortest bond.", "The polarisation is averaged over about 0.1 eV.", "Moments that are too large can reverse the polarisation's sign, as they do in iron.", "r²SCAN puts the magnetic metals Cr, Fe and Co too low in energy beside many of their compounds, so one that has been made can seem unstable, most of all where that element is among its competing phases.", "In our tests r²SCAN made most magnetic metals' net moments too large, a few by over half. A weak moment can be several times too large, and even a large one may not be real."], "caution": "Some of these results are doubtful; see the notes after them.", "values": {"magnetic_order": "ferromagnetic", "kind_of_order_is_decided_in_this_method": true, "net_moment_μB_per_formula_unit": 4.17, "magnetisation_T": 0.52, "site_moments_μB": {"La": -0.17, "Co": 1.71}, "spin_polarisation_at_fermi_level_percent": 3, "list_of_orders": [{"order": "parallel spins", "energy_meV_per_magnetic_atom": 0}, {"order": "spins opposed in none of the Co–Co pairs at 2.56 Å, all at 4.14 Å and none at 4.44 Å", "energy_meV_per_magnetic_atom": 12.8}, {"order": "spins opposed in 1/3 of the Co–Co pairs at 2.56 Å, none at 4.14 Å and 2/3 at 4.44 Å", "energy_meV_per_magnetic_atom": 111}, {"order": "spins opposed in 1/3 of the Co–Co pairs at 2.56 Å, all at 4.14 Å and 2/3 at 4.44 Å", "energy_meV_per_magnetic_atom": 114}]}, "structure": {"cell": {"a": 5.128, "c": 4.139}, "sites": [["La", "1a", 0, 0, 0], ["Co", "3g", 0.5, 0, 0.5], ["Zn", "2c", "1/3", "2/3", 0]], "relaxed_in": "r²SCAN", "starting_structure": "a calculated one from the Alexandria database"}, "ground_state": {"method": "r²SCAN", "program": "dft", "energy_above_hull_meV_per_atom": 99}, "notes_on_the_results": {"notes": ["By their coarse meshes of k-points, the list's energies can be several meV off.", "This is the lowest state found from nine collinear starts. The list's distances and energies, per Co, are from rougher runs with fewer k-points, on the structure relaxed from parallel spins. With the two compared states relaxed and with the full k-points, the best other state lies 13.7 meV per Co higher. The list leaves out further states, from +200 up."]}}